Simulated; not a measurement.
{"formula": "CaVO(AsO4)", "space_group": "P2_1", "property": "effective masses", "method": {"name": "r²SCAN without spin–orbit coupling or phonons, as the bare bands' conductivity masses, averaged over each edge's carriers at 300 K", "program": "The DFT code and BoltzTraP2 26.3.1", "known_error": "We have no test on magnets, whose masses depend strongly on the functional."}, "notes": ["A carrier's mass is the harmonic mean over directions.", "The distance to the next band is the least at one k-point, among the states within 0.1 eV of the edge.", "A density-of-states mass is that of one band with both spins which would hold as many carriers.", "The moments are held in their order, which a real crystal may have lost at 300 K. Another order, even of nearly the same energy, can halve or double a heavy mass.", "Values are capped at 50 mₑ. A heavier mass is only rough, and the interpolation's noise can make it far too light.", "Coordinates of k are in the reciprocal axes of the conventional cell.", "The remaining notes are on the crystal's structure and ground state.", "r²SCAN can choose the wrong magnetic order, or give one to a crystal that really has none."], "caution": "Some of these results are doubtful; see the notes after them.", "structure": {"cell": {"a": 5.813, "b": 8.948, "c": 7.577, "beta": 89.85}, "sites": [["Ca", "2a", 0.2249, 0, 0.1554], ["Ca", "2a", 0.272, 0.8303, 0.6667], ["V", "2a", 0.0145, 0.6578, 0.2576], ["V", "2a", 0.508, 0.1667, 0.7554], ["As", "2a", 0.232, 0.462, 0.5998], ["As", "2a", 0.2691, 0.3595, 0.0946], ["O", "2a", -0.0003, 0.3488, 0.5792], ["O", "2a", 0.0153, 0.4494, 0.1251], ["O", "2a", 0.1647, 0.581, 0.7627], ["O", "2a", 0.2428, 0.2481, 0.9128], ["O", "2a", 0.2456, 0.7518, 0.1173], ["O", "2a", 0.2565, 0.0858, 0.6377], ["O", "2a", 0.2579, 0.5763, 0.4183], ["O", "2a", 0.3392, 0.2424, 0.2589], ["O", "2a", 0.4902, 0.3752, 0.622], ["O", "2a", 0.4936, 0.4801, 0.081]], "relaxed_in": "r²SCAN", "starting_structure": "a calculated one from the Materials Project"}, "values": {"electron_mass_mₑ": 1.7, "electron_masses_by_direction_mₑ": {"along a": 0.58, "along b": "over 50", "along c": "over 50"}, "electron_density_of_states_mass_mₑ": 6.4, "effective_density_of_conduction_states_at_300_K_per_cm3": 4e+20, "conduction_bottom_at": "zone-boundary point k = (0.5, 0.5, 0.5)", "distance_to_the_next_conduction_band_of_its_spin_eV": 0.0, "distance_to_the_conduction_bottom_of_the_other_spin_eV": 0.44, "hole_mass_mₑ": 1.5, "hole_masses_by_direction_mₑ": {"along a": 0.51, "along b": "over 50", "along c": "over 50"}, "hole_density_of_states_mass_mₑ": 4.6, "effective_density_of_valence_states_at_300_K_per_cm3": 2.5e+20, "valence_top_at": "zone-boundary point k = (0.5, 0, 0.5)", "distance_to_the_next_valence_band_of_its_spin_eV": 0.0, "distance_to_the_valence_top_of_the_other_spin_eV": "over 3"}, "ground_state": {"method": "r²SCAN", "program": "dft", "energy_above_hull_meV_per_atom": 111, "magnetic_order": "ferromagnetic", "kind_of_order_is_decided_in_this_method": false}, "notes_on_the_results": {"notes": ["The conduction band comes within 0.02 eV of its bottom at the zone-boundary point k = (0.5, 0, 0.5) too.", "Electrons, whose edge lies at the zone-boundary point k = (0.5, 0.5, 0.5): 0.58 mₑ along a, 450 along b and 1100 along c, with a harmonic mean of 1.73. Their band comes within 0.02 eV of that edge at the zone-boundary point k = (0.5, 0, 0.5), where the gap counts as direct. Their density-of-states mass, that of one band with both spins which would hold as many carriers as all their valleys do, is 6.39 mₑ. Two bands of one spin meet at the edge, to within 5 meV. The other spin's edge lies about 0.44 eV higher.", "Holes, whose edge lies at the zone-boundary point k = (0.5, 0, 0.5): 0.51 mₑ along a, 100 along b and 350 along c, with a harmonic mean of 1.53. Their density-of-states mass, that of one band with both spins which would hold as many carriers as all their valleys do, is 4.57 mₑ. At the edge's own wavevector, the next band of its spin lies 0.03 eV lower. Among the states within 0.1 eV of the edge, that vertical distance falls to zero. The other spin's edge lies about 3.33 eV lower.", "HSE06 puts the conduction bottom at Γ, so the electrons' masses may differ from these.", "The gap of these bands, 0.34 eV, is well under HSE06's, 2.23, but HSE06 can overstate the gaps of such compounds, so either may be the nearer.", "The real crystal may be a metal, without these band edges.", "The remaining notes are on the crystal's structure and ground state.", "The magnetic order is undecided, since the lowest states are too close to rank with confidence.", "Without a U, the gap in r²SCAN of a compound with moments on an open d shell can be several times too narrow."]}, "run_times": {"this_property": ["r²SCAN single point with band energies, 7 runs (32 atoms, 120 k-points, spin-polarised): from 50 s (bands at 2 k-points) to 5.2 min (bands at 320 k-points) on 16 vCPUs (AMD EPYC), summing to 25 min.", "BoltzTraP2, band interpolation and Boltzmann transport (32 atoms, 7 bands, 821 irreducible k-points): 22 s on 4 vCPUs (Intel Xeon).", "Together these used 6.6 vCPU-hours."]}}